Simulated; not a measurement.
{"formula": "Ni0.5Cu0.5WO4", "space_group": "P2/c", "property": "random alloy", "of": {"alloy": "Ni1-xCuxWO4", "x": 0.5}, "method": {"name": "r²SCAN+U (U = 2.4 eV on Ni and 3 eV on W) on a special quasirandom cell of 96 atoms, at 0 K and without the entropy of mixing; the gap is HSE06's without spin–orbit coupling, from that cell's highest filled level to its lowest empty one", "program": "The DFT code, and icet 4.0 for the arrangement", "known_error": "In our tests on 44 magnetic insulators of 3d metals, HSE06 missed the measured gap, mostly an edge of absorption, by 0.7 eV on average, and was usually too wide."}, "notes": ["The gap is that of one small arrangement, whose outermost levels may lie on a few atoms, so it can differ in a larger cell.", "In our tests two codes' mixing energies differed by up to 1.3 meV per atom, which here would be 0.03 eV in the interaction parameter.", "r²SCAN+U can choose the wrong magnetic order for an end member, or give one to a crystal that really has none.", "The distances are means over each shared site's 6 nearest atoms.", "The formation energy is relative to fcc Cu, Ni's fitted energy, W's fitted energy and O₂'s fitted energy.", "r²SCAN binds monovalent Cu in oxides too weakly against divalent Cu and the metal, by about 0.1 eV for each Cu atom in our test against measurement. So it makes Cu₂O unstable against CuO and Cu, though the real one is stable."], "structure": {"cell": {"a": 4.63, "b": 5.735, "c": 4.897, "beta": 91.31}, "sites": [[{"Ni": 0.5, "Cu": 0.5}, "2e", 0, 0.1593, 0.25], ["W", "2f", 0.5, 0.6775, 0.25], ["O", "4g", 0.2411, 0.127, 0.5901], ["O", "4g", 0.282, 0.3926, 0.0651]], "relaxed_in": "r²SCAN+U", "starting_structure": "one between the relaxed NiWO4 and CuWO4, both begun in the structure of NiWO4, which is a measured one from the Crystallography Open Database"}, "values": {"band_gap_eV": 3.15, "mixing_energy_meV_per_atom": 9.0, "interaction_parameter_eV_per_shared_site": 0.216, "formation_energy_eV_per_atom": -1.831, "net_spin_moment_μB_per_atom": 0.0, "mean_sizes_of_spin_moments_in_atomic_spheres_μB": {"Cu": 0.7, "Ni": 1.7}, "density_g_per_cm3": 7.9, "volume_Å3_per_atom": 10.82, "volume_above_vegards_law_percent": -1.0, "mean_nearest_neighbour_distances_Å": {"Ni–O": 2.07, "Cu–O": 2.08}}, "ground_state": {"method": "r²SCAN+U", "program": "dft", "energy_above_hull_meV_per_atom": 13}, "notes_on_the_results": {"notes": ["Among measured and predicted phases the hull is of NiWO4 (P2/c), WO3 (Pbcn) and CuO (C2/c), and lies 4 meV per atom below the end members in this structure, from which the mixing energy is taken.", "The cell's spins were started in the antiferromagnetic order that was found for NiWO4. No other start was tried, so a lower state may exist, and a real alloy's spins may be disordered. The mixing energy is taken from each end member's own lowest state, which for CuWO4 is antiferromagnetic.", "The structure is the supercell's average, in NiWO4's symmetry, and the atoms lie up to 0.16 Å from its sites. A learned potential took the relaxation's first steps, and DFT finished it."]}, "run_times": {"this_property": ["r²SCAN+U single point, 15 runs: from 8 s (12 atoms, 72 k-points, light settings) to 84 s (24 atoms, 150 k-points, spin-polarised) on 4 vCPUs, summing to 5.2 min.", "r²SCAN+U single point, 6 runs (24 atoms, spin-polarised, light settings): from 7 s (36 k-points) to 10 s (45 k-points) on 16 vCPUs (AMD EPYC), summing to 53 s.", "r²SCAN+U relaxation (12 atoms, 72 k-points, spin-polarised, 7 steps): 41 s on 4 vCPUs (Intel Xeon Platinum 8488C).", "r²SCAN+U single point with band energies, 3 runs (24 atoms, spin-polarised): from 61 s (150 k-points, bands at 26 k-points) to 69 s (24 k-points, bands at 15 k-points) on 4 vCPUs, summing to 3.3 min.", "r²SCAN+U+SOC single point with band energies (24 atoms, 24 k-points, bands at 15 k-points): 99 s on 16 vCPUs (AMD EPYC).", "The learned potential PET-MAD, first guess at the structure, which DFT may not use (12 atoms): 11 s on 4 vCPUs (AMD EPYC).", "r²SCAN+U single point, 8 runs (12 atoms): from 10 s (144 k-points, light settings) to 21 s (144 k-points, spin-polarised, light settings) on 4 vCPUs (AMD EPYC), summing to 2.0 min.", "r²SCAN+U single point, 20 runs (spin-polarised): from 11 s (24 atoms, 80 k-points, light settings) to 9.1 min (96 atoms, 4×4×4 k-mesh) on 16 vCPUs (AMD EPYC), summing to 14 min.", "r²SCAN+U relaxation, 5 runs (spin-polarised): from 16 s (12 atoms, 144 k-points, 7 steps) to 2.8 min (96 atoms, 12 k-points, 4 steps) on 16 vCPUs (AMD EPYC), summing to 5.6 min.", "r²SCAN+U single point with band energies, 5 runs (spin-polarised): from 26 s (24 atoms, 144 k-points, bands at 15 k-points) to 18 min (96 atoms, 4×4×4 k-mesh, bands at 119 k-points) on 16 vCPUs (AMD EPYC), summing to 33 min.", "The learned potential PET-OMat, relaxations of the shaken end members, with the choice of their supercell (96 atoms): 56 s on 4 vCPUs (AMD EPYC).", "icet and the learned potential PET-OMat, search for a special quasirandom structure, and its relaxation to start DFT from (96 atoms): 75 s on 4 vCPUs (AMD EPYC).", "r²SCAN+U relaxation, unconverged (96 atoms, 12 k-points, spin-polarised, 7 steps): 5.2 min on 16 vCPUs (AMD EPYC).", "HSE06 single point with band energies (96 atoms, 8 k-points, bands at 3 k-points, spin-polarised): 8.4 min on 32 vCPUs (AMD EPYC).", "Together these used 21 vCPU-hours.", "Of these, the runs added for a random alloy's supercell (methods run: r²SCAN+U, a learned potential, HSE06) used 21 vCPU-hours.", "A calculation may also rest on runs that weren't added for it.", "Its runs, timed or not, include those on its pure end members."]}}